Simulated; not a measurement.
{"formula": "C18H9N5", "space_group": "P-1", "property": "spin–orbit splittings at the band edges", "method": {"name": "r²SCAN with spin–orbit coupling", "program": "dft", "known_error": "In our tests on 11 semiconductors with no atom heavier than tellurium, r²SCAN's split-off energies were typically 5% under the measured ones (in Carrier and Wei, arXiv:cond-mat/0403409), while its gaps are usually too narrow, and its spin splittings have had only one test against measurement (Sakano et al., arXiv:1205.3005)."}, "notes": ["The bands, and so the gap, were made self-consistent with spin–orbit coupling, with no atom moved.", "The crystal has an inversion, which with time reversal keeps every level twofold, so no band's spins are split.", "Coordinates of k are in the reciprocal axes of the conventional cell."], "caution": "The crystal's structure or ground state is in some doubt; see the notes after the results.", "values": {"r²SCAN_gap_without_the_coupling_eV": 1.7, "r²SCAN_gap_with_the_coupling_eV": 1.7, "valence_top_at": "zone-boundary point k = (0, 0.5, 0)", "conduction_bottom_at": "zone-boundary point k = (0.5, 0, 0.5)", "valence_spin_splitting_meV": 0, "valence_spin_splitting_coefficient_α_eV_Å": 0, "conduction_spin_splitting_meV": 0, "conduction_spin_splitting_coefficient_α_eV_Å": 0}, "structure": {"cell": {"a": 6.915, "b": 7.6, "c": 13.241, "alpha": 78.84, "beta": 77.65, "gamma": 75.14}, "sites": [["C", "2i", 0.1192, 0.263, 0.0986], ["C", "2i", 0.1467, 0.0437, 0.2733], ["C", "2i", 0.1653, 0.0868, 0.166], ["C", "2i", 0.1637, 0.8059, 0.4255], ["C", "2i", 0.184, 0.8575, 0.3154], ["C", "2i", 0.2246, 0.0571, 0.9922], ["C", "2i", 0.2259, 0.9531, 0.0986], ["C", "2i", 0.2398, 0.7216, 0.2486], ["C", "2i", 0.265, 0.7678, 0.1397], ["C", "2i", 0.2709, 0.5334, 0.2937], ["C", "2i", 0.2892, 0.9861, 0.899], ["C", "2i", 0.3007, 0.0916, 0.7933], ["C", "2i", 0.3012, 0.28, 0.7744], ["C", "2i", 0.3041, 0.3772, 0.6743], ["C", "2i", 0.3152, 0.0032, 0.7072], ["C", "2i", 0.3105, 0.2893, 0.5903], ["C", "2i", 0.3191, 0.1012, 0.6072], ["C", "2i", 0.3479, 0.792, 0.9034], ["H", "2i", -0.0099, 0.5408, 0.0851], ["H", "2i", 0.018, 0.4271, 0.2102], ["H", "2i", 0.1023, 0.1469, 0.325], ["H", "2i", 0.3146, 0.6584, 0.0922], ["H", "2i", 0.3045, 0.3485, 0.8381], ["H", "2i", 0.311, 0.3657, 0.5123], ["H", "2i", 0.3044, 0.5226, 0.6607], ["H", "2i", 0.3221, 0.8567, 0.7187], ["H", "2i", 0.3256, 0.0306, 0.5425], ["N", "2i", 0.0475, 0.4235, 0.1327], ["N", "2i", 0.1467, 0.7669, 0.5153], ["N", "2i", 0.1514, 0.2419, 0.9986], ["N", "2i", 0.2919, 0.3805, 0.3312], ["N", "2i", 0.3953, 0.6346, 0.9016]], "relaxed_in": "r²SCAN+rVV10", "starting_structure": "a measured one from the Crystallography Open Database"}, "ground_state": {"method": "r²SCAN+rVV10", "program": "dft", "energy_above_hull_meV_per_atom": 274, "magnetic_order": "none"}, "notes_on_the_results": {"notes": ["Without the coupling, neither edge is a threefold level that lies clear of the other bands, so no split-off energy is given.", "The remaining notes are on the crystal's structure and ground state.", "Its volume ends 6% smaller than in the measured structure from which it began. The calculation leaves out thermal and zero-point expansion.", "In our tests on crystals of molecules, so narrow a gap in r²SCAN+rVV10 was typically 25 to 40% narrower than HSE06's, which may itself be too narrow."]}, "run_times": {"this_property": ["r²SCAN single point, 2 runs (64 atoms): 12 s (18 k-points) and 33 s (72 k-points) on 16 vCPUs (Intel Xeon).", "r²SCAN single point with band energies, 2 runs (64 atoms, 18 k-points): 26 s (bands at 46 k-points) and 57 s (bands at 96 k-points) on 16 vCPUs (Intel Xeon).", "r²SCAN+SOC single point with band energies (64 atoms, 18 k-points, with a search for the band edges over many further k-points): 56 s on 16 vCPUs (Intel Xeon).", "Together these used 49 vCPU-minutes."]}}